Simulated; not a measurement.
{"formula": "Ba2GeSbAs", "space_group": "P2_1/m", "property": "orbital make-up of the electronic states", "method": {"name": "r²SCAN+rVV10, with Löwdin's projections of the states", "program": "our DFT code", "known_error": "In our tests on 61 crystals, our DFT code and VASP agreed within 0.05 eV on a centre and 1 point on a share nine times in ten, but another choice of orbitals often changes a share by 10 to 60% of itself, and typically moves a centre by 0.1 eV, or by 0.3 for an early metal's d and 0.7 for a metal's p."}, "notes": ["Our DFT code projects the states on free atoms' orbitals, made orthogonal by Löwdin's method, and our own script averages over energy, so counts and shares are approximate.", "A shell's centre is the mean energy of the middle 80% of its filled states, over all its element's atoms, and its marks are the means around their 10% and 90% points. Its count includes its share of the bonds, so a formally empty shell has one too.", "Energies are from the Fermi level, and states are counted down to −17 eV. A shell may have gaps between its marks, so its centre is a mean and needn't be a level. Weight in a distant band can pull a mark far out, and the centre too.", "Densities of states are of both spins, and are converged to about 5%, except beside narrow peaks and in dips. Those at the Fermi level are averaged over about 0.1 eV, so beside a steep edge they take in its tail.", "The rest of the states lies in shells that aren't named, such as most elements' outer s, or in no orbital, as between the atoms. Most metals' empty p shells aren't projected on, so their neighbours' counts and shares take in part of that weight.", "The empty d shell of Ba is projected on for the shares, and not for the counts.", "The d shell of Ba is wide enough to take in part of the neighbours' states, so its weight at the Fermi level can be too high.", "These states are calculated without spin–orbit coupling, which would split Ba 5p and Sb 5p."], "caution": "The crystal's structure or ground state is in some doubt; see the notes after the results.", "structure": {"cell": {"a": 7.789, "b": 4.657, "c": 10.155, "beta": 105.03}, "sites": [["Ba", "2e", 0.2368, 0.25, 0.4147], ["Ba", "2e", 0.241, 0.25, 0.9754], ["Ge", "2e", 0.5354, 0.25, 0.8016], ["Sb", "2e", 0.6519, 0.25, 0.3059], ["As", "2e", 0.8433, 0.25, 0.8055]], "relaxed_in": "r²SCAN+rVV10", "starting_structure": "a calculated one from the Alexandria database"}, "values": {"filled_shells": {"Ba 5p": {"electrons_per_atom": 6.0, "centre_eV": -13.73, "lower_mark_eV": -14.0, "upper_mark_eV": -13.1}, "Ge 4s": {"electrons_per_atom": 1.6, "centre_eV": -8.44, "lower_mark_eV": -11.5, "upper_mark_eV": -3.5}, "Ge 4p": {"electrons_per_atom": 2.9, "centre_eV": null, "lower_mark_eV": null, "upper_mark_eV": -1.0}, "Sb 5s": {"electrons_per_atom": 1.7, "centre_eV": -8.92, "lower_mark_eV": -10.4, "upper_mark_eV": -5.5}, "Sb 5p": {"electrons_per_atom": 4.1, "centre_eV": -2.11, "lower_mark_eV": -4.9, "upper_mark_eV": -0.7}, "As 4s": {"electrons_per_atom": 1.7, "centre_eV": -10.05, "lower_mark_eV": -12.5, "upper_mark_eV": -6.5}, "As 4p": {"electrons_per_atom": 4.5, "centre_eV": -1.95, "lower_mark_eV": -5.1, "upper_mark_eV": -0.8}}, "states_at_the_fermi_level_per_eV_per_atom": 0.11, "mean_states_per_eV_per_atom_in_ranges_from_the_fermi_level": {"−1.5 to 0 eV": 0.62, "−0.3 to 0 eV": 0.18, "0 to 0.3 eV": 0.097, "0 to 1.5 eV": 0.31}, "shares_at_the_fermi_level_percent": {"Sb 5p": 32, "Ba 5d": 20, "Ge 4p": 17, "As 4p": 15, "Ge 4s": 7, "Sb 5s": 2, "the rest": 6}, "states_at_the_fermi_level_per_eV_per_atom_of_its_element": {"Ba 5d": 0.054, "Ge 4s": 0.038, "Ge 4p": 0.092, "Sb 5s": 0.011, "Sb 5p": 0.17, "As 4s": 0.001, "As 4p": 0.08}}, "ground_state": {"method": "r²SCAN+rVV10", "program": "our DFT code", "energy_above_hull_meV_per_atom": 70, "magnetic_order": "none"}, "notes_on_the_results": {"notes": ["Part of Ge 4p lies far down, among the s bands, which pull its lower mark down to −9.8 eV, and can pull its centre too, which comes out at −3.33 eV, so neither is given as a value.", "Within 1.5 eV of the Fermi level the density of states, per eV and atom and averaged over about 0.1 eV, is highest (1.50) at −1.35 eV. It stays above half of that from −1.53 to −1.18 eV, which reaches beyond those 1.5 eV. Within 1.5 eV of the Fermi level it is lowest (0.079) at +0.10 eV.", "The remaining notes are on the crystal's structure and ground state.", "Started from a learned potential's guess instead, DFT relaxes the crystal into another form, with space group P2_1/m and 34.49 Å³ per atom, which is 13 meV per atom lower, and which the energy above the hull doesn't count."]}, "run_times": {"this_property": ["Our DFT code, r²SCAN+rVV10 single point with density of states, 2 runs (10 atoms, 160 k-points, 882-point k-mesh for the density of states): 55 to 61 s each on 16 vCPUs (AMD EPYC).", "Of these, the runs added for the analysis of the shells (methods run: r²SCAN+rVV10) used 15 vCPU-minutes.", "Of these, the runs added for the analysis of the Fermi level (methods run: r²SCAN+rVV10) used 16 vCPU-minutes.", "A calculation may also rest on runs that weren't added for it."]}}